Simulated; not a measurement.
{"material": "amorphous SiO₂/largely crystalline HfO₂ with an oxide layer of Zr, at 3.6×10¹⁴ cations/cm²", "family": "thinner and thicker dipole layers between amorphous silica and largely crystalline hafnia", "design": {"dopant": "Zr", "codopant": null, "share": 50, "cations": 4}, "added_cations_1e14_per_cm2": {"Zr": 3.63}, "method": "Learned potentials made this structure. NEP89 quenched the two films, and PET-MAD relaxed them, and then, with every mass set to 25 u, melted the middle of the stack at 5000 K, held it at 3200 K for 4.5 ps, cooled it to 1400 K in 9 ps and then to 100 K, and relaxed it. r²SCAN at 500 eV (PAW, Γ point, dipole correction) then relaxed it for up to 12 steps, towards 0.12 eV/Å. Atoms tagged 0 stayed where the potentials put them, and those tagged 2 moved as one body. The undoped stacks' and crystalline oxides' values were calculated beforehand in the DFT code, with the same PAW files. A threshold shift is the vacuum step of a blank, which is the same stack with a layer of HfO₂, less this stack's. The blank's layer has as many cations as this one. What HSE06 adds to the blank is taken from a blank with eight. No cell was tested for whether bonds still join the silica to the hafnia.", "check_against_measurements": "At this dose the method failed its check. With La, Al and Y, mean shifts from the blank were 0.165 V off, where predicting no shift gives 0.166, though the three came out in the measured order. From the stack with no layer, which wasn't the check's zero, they were 0.05 V off. The measured values were interpolated or scaled from other doses, and the other elements and quantities are unchecked at this one. No measured shift was compared for Zr.", "limits": "There is no silicon channel, gate metal or fixed charge, and the layer was put at the interface by hand. The potentials have no explicit long-range electrostatics. PET-MAD's energies favour large dipoles more than r²SCAN's do, so it probably exaggerates differences between layers. The slab's free faces can set its gap. The melt's height is fixed by an assumed volume for each oxide, which the added thickness mostly repeats.", "note": "This is one small glass. Its step scatters from glass to glass by 0.6 to 1.2 V, depending on the layer, so only the mean of many is a prediction. A state's shares are as the DFT code divides it among the atoms, and another division would give other shares.", "zero_of_the_shifts": "The blank only adds HfO₂ to HfO₂, which should shift nothing, yet its vacuum step lies 0.21 ± 0.05 V from that of the stack with no layer, for an unknown cause. So the zero of these shifts is unsure by about that much, and those from the blank were mostly more negative than the measured ones. This layer's mean shift is negative from the blank and positive from the stack with no layer, so the calculation doesn't show which way it moves a threshold.", "threshold_shift_of_all_cells_V": {"mean": -0.005, "standard_error": 0.066, "cells": 126, "mean_from_the_stack_with_no_layer": 0.207}, "r2SCAN": {"vacuum_step_hafnia_less_silica_eV": -1.184, "slab_gap_eV": 4.37, "highest_filled_state_shares": {"O": 0.95, "Si": 0.01, "Hf": 0.03, "Zr": 0.01}, "lowest_empty_state_shares": {"O": 0.4, "Si": 0.0, "Hf": 0.59, "Zr": 0.01}, "threshold_shift_V": -0.066, "largest_force_left_eV_per_angstrom": 0.066, "dopants": {"Zr": {"effective_coordination_number": 4.81, "oxygen_bond_angstrom": 2.064, "share_of_its_oxygens_on_Si": 0.25, "share_of_its_oxygens_on_Hf": 0.85}}, "Si_O_Si_bridges": 42, "oxygens_on_one_Si": 12, "O_O_bonds": 0}, "structure_from_the_learned_potentials": {"cell_angstrom": [10.5, 10.5, 28.0], "elements": "O O Si O O O O O O Si Si Si Si O O Si O Si O O O Si Si O O Si O O Si O O O O Si O Si Si O O Si O O O O O O O O Si O O O Si O O O O Si Si Si Si O Si Si O O O O O Si O O Hf O O Hf O Hf Hf O O O Hf Hf O O Hf O Hf O Hf O O O Hf O Hf O O O O O Hf O O O O O O O O O O O O O O O O Hf O O Hf Hf O O O Hf O O Hf Hf O O O Hf O O Hf Hf O Hf Hf Hf O O O Zr Zr Zr Zr O O O O O", "tags": "110010010100100011101110111010101001111001101001011001010110000100111010212121212121211122222212111112212222111211112111111211222211222212212122111111111111", "positions_angstrom": [[1.988, 10.066, 14.426], [4.606, 8.13, 10.044], [0.344, 5.976, 6.297], [9.718, 9.804, 5.485], [4.016, 6.218, 12.004], [4.152, 6.838, 7.983], [7.251, 0.693, 5.369], [9.754, 5.571, 11.346], [0.529, 8.757, 7.604], [7.373, 10.318, 11.512], [0.458, 9.596, 8.976], [3.5, 6.407, 6.556], [10.207, 1.82, 16.849], [6.832, 5.11, 6.847], [0.654, 3.058, 8.028], [5.507, 4.121, 6.715], [6.92, 10.156, 9.921], [10.026, 9.028, 11.506], [8.211, 5.198, 9.354], [6.113, 8.684, 7.989], [1.685, 5.399, 11.486], [5.116, 4.11, 9.748], [0.461, 6.136, 12.24], [4.323, 5.068, 6.1], [0.403, 10.356, 11.9], [1.792, 0.196, 11.099], [6.069, 2.947, 12.976], [5.189, 3.599, 8.223], [0.537, 2.146, 9.371], [5.562, 2.706, 5.843], [8.57, 5.399, 14.364], [8.28, 10.356, 7.573], [4.888, 5.775, 17.006], [6.818, 10.139, 8.256], [4.544, 0.043, 5.453], [3.35, 10.236, 13.613], [3.139, 4.821, 11.768], [6.455, 10.25, 12.852], [9.791, 8.994, 9.88], [5.759, 1.071, 6.006], [3.595, 9.379, 7.604], [4.394, 9.034, 13.949], [5.999, 2.909, 10.367], [9.48, 6.137, 7.226], [3.347, 3.867, 13.028], [8.721, 3.647, 7.577], [3.735, 7.748, 5.594], [1.82, 9.539, 9.932], [0.486, 8.895, 5.97], [9.893, 3.059, 10.155], [0.333, 7.749, 12.038], [1.92, 6.02, 6.774], [4.563, 8.34, 8.408], [7.831, 1.383, 11.532], [1.916, 9.595, 5.525], [5.651, 5.632, 10.053], [0.292, 7.362, 5.4], [5.165, 6.896, 10.977], [6.92, 2.704, 11.652], [8.717, 0.44, 6.101], [3.476, 9.358, 5.975], [0.119, 4.393, 5.818], [10.071, 3.192, 6.812], [9.016, 4.406, 10.556], [9.642, 1.796, 6.1], [0.574, 0.648, 8.6], [6.11, 7.375, 12.177], [3.074, 0.029, 12.044], [3.632, 4.104, 10.392], [8.234, 5.179, 7.714], [8.526, 9.277, 11.994], [5.866, 0.78, 7.603], [6.584, 5.94, 21.104], [0.125, 3.326, 17.276], [4.835, 7.054, 20.813], [8.181, 4.673, 18.316], [6.582, 4.567, 22.576], [4.813, 4.382, 18.427], [1.336, 3.277, 22.204], [1.9, 8.743, 16.948], [3.086, 4.568, 22.575], [3.109, 0.234, 18.892], [8.335, 8.527, 22.2], [5.116, 6.996, 13.959], [1.337, 9.782, 20.617], [1.648, 1.74, 10.518], [6.721, 1.928, 17.104], [10.11, 0.359, 19.159], [3.083, 5.94, 21.101], [3.084, 9.817, 22.576], [10.085, 0.694, 21.1], [10.084, 4.57, 22.577], [3.085, 2.127, 22.631], [6.585, 7.377, 22.629], [1.207, 9.844, 18.532], [1.336, 4.531, 20.62], [0.43, 9.729, 15.564], [8.763, 1.578, 17.61], [6.485, 1.901, 15.083], [4.291, 0.965, 14.156], [4.8, 0.506, 16.872], [8.333, 4.532, 20.621], [8.335, 3.276, 22.204], [10.021, 5.414, 19.009], [10.085, 2.128, 22.628], [3.084, 7.376, 22.626], [4.835, 1.805, 20.813], [10.085, 7.38, 22.628], [5.628, 4.962, 14.505], [9.955, 8.202, 14.874], [8.295, 6.269, 16.993], [8.333, 9.781, 20.616], [6.289, 7.937, 15.309], [2.991, 5.802, 18.849], [6.867, 8.613, 18.504], [1.164, 0.947, 17.226], [8.334, 7.056, 20.812], [6.58, 3.328, 18.671], [6.583, 0.647, 18.944], [5.04, 9.815, 18.509], [4.508, 8.166, 17.628], [7.286, 10.337, 16.477], [4.398, 3.023, 14.458], [6.584, 0.691, 21.103], [4.883, 3.062, 16.777], [2.718, 2.64, 15.462], [10.084, 9.82, 22.57], [1.336, 8.527, 22.2], [4.834, 9.778, 20.619], [1.336, 1.808, 20.813], [8.358, 10.049, 18.297], [3.182, 1.799, 17.122], [4.836, 4.529, 20.618], [6.585, 2.127, 22.629], [6.585, 9.818, 22.575], [4.835, 8.524, 22.202], [2.94, 3.257, 18.466], [8.334, 1.808, 20.812], [3.084, 0.691, 21.104], [1.276, 4.632, 18.401], [1.334, 7.057, 20.811], [6.43, 7.147, 17.208], [10.084, 5.942, 21.104], [4.836, 3.276, 22.202], [3.395, 6.765, 14.949], [1.162, 5.902, 16.792], [7.767, 3.697, 16.466], [3.019, 6.95, 16.818], [6.036, 10.29, 14.776], [7.336, 3.958, 14.471], [9.983, 6.337, 15.404], [0.571, 5.837, 13.808], [9.978, 9.195, 17.419], [6.576, 5.812, 18.935], [10.026, 1.068, 15.423], [7.993, 3.921, 11.74]]}, "structure_after_r2SCAN": {"cell_angstrom": [10.5, 10.5, 28.0], "elements": "O O Si O O O O O O Si Si Si Si O O Si O Si O O O Si Si O O Si O O Si O O O O Si O Si Si O O Si O O O O O O O O Si O O O Si O O O O Si Si Si Si O Si Si O O O O O Si O O Hf O O Hf O Hf Hf O O O Hf Hf O O Hf O Hf O Hf O O O Hf O Hf O O O O O Hf O O O O O O O O O O O O O O O O Hf O O Hf Hf O O O Hf O O Hf Hf O O O Hf O O Hf Hf O Hf Hf Hf O O O Zr Zr Zr Zr O O O O O", "tags": "110010010100100011101110111010101001111001101001011001010110000100111010212121212121211122222212111112212222111211112111111211222211222212212122111111111111", "positions_angstrom": [[1.804, 10.228, 14.37], [4.592, 8.147, 10.036], [0.344, 5.976, 6.297], [9.718, 9.804, 5.485], [3.923, 6.279, 11.953], [4.152, 6.838, 7.983], [7.251, 0.693, 5.369], [9.656, 5.596, 11.351], [0.529, 8.757, 7.604], [7.276, 10.355, 11.512], [0.458, 9.596, 8.976], [3.5, 6.407, 6.556], [9.97, 1.995, 16.73], [6.832, 5.11, 6.847], [0.654, 3.058, 8.028], [5.507, 4.121, 6.715], [6.881, 10.188, 9.911], [9.937, 9.092, 11.474], [8.173, 5.203, 9.341], [6.113, 8.684, 7.989], [1.584, 5.51, 11.449], [5.042, 4.129, 9.736], [0.351, 6.207, 12.223], [4.323, 5.068, 6.1], [0.318, 10.426, 11.834], [1.732, 0.233, 11.066], [5.936, 3.069, 12.929], [5.189, 3.599, 8.223], [0.508, 2.154, 9.363], [5.562, 2.706, 5.843], [8.364, 5.568, 14.281], [8.28, 10.356, 7.573], [4.639, 5.934, 16.926], [6.818, 10.139, 8.256], [4.544, 0.043, 5.453], [3.19, 10.338, 13.596], [3.03, 4.903, 11.691], [6.305, 10.28, 12.806], [9.743, 9.037, 9.849], [5.759, 1.071, 6.006], [3.595, 9.379, 7.604], [4.213, 9.137, 13.963], [5.856, 2.892, 10.378], [9.48, 6.137, 7.226], [3.21, 3.934, 12.938], [8.721, 3.647, 7.577], [3.735, 7.748, 5.594], [1.798, 9.538, 9.94], [0.486, 8.895, 5.97], [9.858, 3.072, 10.148], [0.237, 7.815, 12.009], [1.92, 6.02, 6.774], [4.563, 8.34, 8.408], [7.722, 1.42, 11.564], [1.916, 9.595, 5.525], [5.626, 5.626, 10.087], [0.292, 7.362, 5.4], [5.126, 6.912, 10.972], [6.809, 2.738, 11.639], [8.717, 0.44, 6.101], [3.476, 9.358, 5.975], [0.119, 4.393, 5.818], [10.071, 3.192, 6.812], [8.964, 4.412, 10.55], [9.642, 1.796, 6.1], [0.574, 0.648, 8.6], [6.03, 7.403, 12.198], [3.0, 0.062, 12.012], [3.527, 4.199, 10.307], [8.234, 5.179, 7.714], [8.446, 9.335, 11.985], [5.866, 0.78, 7.603], [6.31, 6.116, 21.01], [-0.094, 3.493, 17.159], [4.562, 7.23, 20.719], [7.93, 4.861, 18.235], [6.309, 4.743, 22.482], [4.551, 4.554, 18.344], [1.063, 3.453, 22.11], [1.635, 8.905, 16.854], [2.812, 4.744, 22.481], [2.84, 0.408, 18.796], [8.062, 8.703, 22.106], [4.941, 7.095, 13.927], [1.064, 9.958, 20.524], [1.632, 1.778, 10.495], [6.488, 2.111, 17.047], [9.856, 0.516, 19.068], [2.81, 6.116, 21.008], [2.811, 9.993, 22.482], [9.812, 0.87, 21.006], [9.811, 4.746, 22.483], [2.812, 2.303, 22.537], [6.312, 7.552, 22.535], [0.945, 10.009, 18.434], [1.063, 4.707, 20.526], [0.204, 9.902, 15.459], [8.542, 1.749, 17.517], [6.246, 2.063, 15.039], [4.139, 1.077, 14.084], [4.55, 0.659, 16.788], [8.06, 4.708, 20.527], [8.062, 3.452, 22.11], [9.763, 5.588, 18.918], [9.812, 2.304, 22.534], [2.811, 7.552, 22.533], [4.562, 1.981, 20.72], [9.812, 7.555, 22.534], [5.447, 5.079, 14.458], [9.794, 8.35, 14.747], [8.042, 6.439, 16.922], [8.06, 9.957, 20.522], [6.107, 8.063, 15.26], [2.724, 5.989, 18.754], [6.608, 8.803, 18.405], [0.906, 1.109, 17.127], [8.061, 7.232, 20.719], [6.327, 3.517, 18.599], [6.324, 0.826, 18.85], [4.781, 9.981, 18.416], [4.252, 8.341, 17.525], [7.063, 10.514, 16.404], [4.223, 3.124, 14.405], [6.311, 0.867, 21.01], [4.633, 3.212, 16.724], [2.513, 2.72, 15.351], [9.811, 9.996, 22.476], [1.063, 8.703, 22.106], [4.561, 9.954, 20.525], [1.063, 1.984, 20.719], [8.117, 10.22, 18.21], [2.935, 1.953, 17.049], [4.562, 4.705, 20.524], [6.312, 2.302, 22.536], [6.312, 9.994, 22.481], [4.562, 8.7, 22.108], [2.672, 3.441, 18.368], [8.061, 1.983, 20.718], [2.811, 0.867, 21.01], [1.018, 4.807, 18.31], [1.061, 7.232, 20.718], [6.18, 7.309, 17.151], [9.81, 6.118, 21.01], [4.562, 3.452, 22.108], [3.182, 6.878, 14.864], [0.926, 6.067, 16.707], [7.552, 3.86, 16.402], [2.768, 7.12, 16.715], [5.85, 10.412, 14.728], [7.166, 4.096, 14.398], [9.771, 6.492, 15.32], [0.415, 5.916, 13.794], [9.717, 9.384, 17.294], [6.312, 5.992, 18.855], [9.789, 1.249, 15.302], [7.905, 3.932, 11.697]]}, "run_times": ["melt and quench of 2 cells with the learned potential PET-MAD, 64 runs (156 atoms): 1,876 to 5,556 s each on 4 vCPUs (AMD EPYC, Intel Xeon).", "r²SCAN relaxation, 128 runs (156 atoms): 100 to 693 s each on 16 vCPUs (AMD EPYC, Intel Xeon).", "HSE06 single point, 4 runs (156 atoms): 367 to 879 s each on 16 vCPUs (AMD EPYC, Intel Xeon)."]}